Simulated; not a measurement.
{"formula": "Mn4AuGeN2", "space_group": "P-6m2", "property": "orbital make-up of the electronic states", "method": {"name": "r²SCAN, with Löwdin's projections of the states", "program": "our DFT code", "known_error": "In our tests on 61 crystals, our DFT code and VASP agreed within 0.05 eV on a centre and 1 point on a share nine times in ten, but another choice of orbitals often changes a share by 10 to 60% of itself, and typically moves a centre by 0.1 eV, or by 0.3 for an early metal's d and 0.7 for a metal's p."}, "notes": ["Our DFT code projects the states on free atoms' orbitals, made orthogonal by Löwdin's method, and our own script averages over energy, so counts and shares are approximate.", "A shell's centre is the mean energy of the middle 80% of its filled states, over all its element's atoms, and its marks are the means around their 10% and 90% points. Its count includes its share of the bonds, so a formally empty shell has one too.", "What a shell has below the lowest energy that is counted, as in the 2s bands of N, O and F, is left out, so its count can be short.", "Energies are from the Fermi level, and states are counted down to −12 eV, or −17 for Ge 4s. A shell may have gaps between its marks, so its centre is a mean and needn't be a level. Weight in a distant band can pull a mark far out, and the centre too.", "Densities of states are of both spins, and are converged to about 5%, except beside narrow peaks and in dips. Those at the Fermi level are averaged over about 0.1 eV, so beside a steep edge they take in its tail.", "The rest of the states lies in shells that aren't named, such as most elements' outer s, or in no orbital, as between the atoms. Most metals' empty p shells aren't projected on, so their neighbours' counts and shares take in part of that weight.", "These states are calculated without spin–orbit coupling, which would split Au 5d.", "The remaining notes are on the crystal's structure and ground state.", "r²SCAN can give a metal moments that are too large, or that the real one lacks, and can choose the wrong order.", "r²SCAN's large moments on Mn made several metals' volumes over 5% too large in our tests."], "caution": "The crystal's structure or ground state is in some doubt; see the notes after the results.", "structure": {"cell": {"a": 2.998, "c": 12.982}, "sites": [["Mn", "2g", 0, 0, 0.3441], ["Mn", "2h", "1/3", "2/3", 0.1691], ["Au", "1a", 0, 0, 0], ["Ge", "1d", "1/3", "2/3", 0.5], ["N", "2i", "2/3", "1/3", 0.2565]], "relaxed_in": "r²SCAN", "starting_structure": "a calculated one from the Open Quantum Materials Database"}, "values": {"filled_shells": {"Mn 3d": {"electrons_per_atom": 5.4, "centre_eV": -3.44, "lower_mark_eV": -6.1, "upper_mark_eV": -1.3}, "Au 5d": {"electrons_per_atom": 9.7, "centre_eV": -4.88, "lower_mark_eV": -6.3, "upper_mark_eV": -2.8}, "Ge 4s": {"electrons_per_atom": 1.6, "centre_eV": -9.08, "lower_mark_eV": -12.1, "upper_mark_eV": -3.3}, "Ge 4p": {"electrons_per_atom": 2.9, "centre_eV": -4.09, "lower_mark_eV": -8.5, "upper_mark_eV": -1.2}, "N 2p": {"electrons_per_atom": 4.4, "centre_eV": -5.34, "lower_mark_eV": -7.3, "upper_mark_eV": -1.7}}, "states_at_the_fermi_level_per_eV_per_atom": 0.32, "mean_states_per_eV_per_atom_in_ranges_from_the_fermi_level": {"−1.5 to 0 eV": 0.38, "−0.3 to 0 eV": 0.34, "0 to 0.3 eV": 0.44, "0 to 1.5 eV": 0.48}, "shares_at_the_fermi_level_percent": {"Mn 3d": 55, "N 2p": 16, "Ge 4p": 7, "Au 5d": 3, "Ge 4s": 1, "the rest": 18}, "states_at_the_fermi_level_per_eV_per_atom_of_its_element": {"Mn 3d": 0.35, "Au 5d": 0.081, "Ge 4s": 0.028, "Ge 4p": 0.17, "N 2p": 0.2}}, "ground_state": {"method": "r²SCAN", "program": "our DFT code", "energy_above_hull_meV_per_atom": 61, "magnetic_order": "antiferromagnetic"}, "notes_on_the_results": {"notes": ["Within 1.5 eV of the Fermi level the density of states, per eV and atom and averaged over about 0.1 eV, is highest (0.86) at the upper end of that range. Within 1.5 eV of the Fermi level it is lowest (0.28) at −0.50 eV.", "The remaining notes are on the crystal's structure and ground state.", "In its magnetic order, a distortion strains the crystal by up to 0.8% and shifts atoms by up to 0.09 Å, which is averaged out in the structure that is given."]}, "run_times": {"this_property": ["Our DFT code, r²SCAN single point with density of states (16 atoms, 252 k-points, 1,430-point k-mesh for the density of states, spin-polarised): 80 s on 16 vCPUs (AMD EPYC)."]}}